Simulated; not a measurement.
{"material": "amorphous SiO₂/largely crystalline HfO₂ with an oxide layer of 75% Sr and 25% Ba", "family": "dipole layers between amorphous silica and largely crystalline hafnia", "design": {"dopant": "Ba", "codopant": "Sr", "share": 75}, "added_cations_1e14_per_cm2": {"Ba": 1.81, "Sr": 5.44}, "method": "Learned potentials made this structure. NEP89 quenched the two films, and PET-MAD relaxed them, and then, with every mass set to 25 u, melted the middle of the stack at 5000 K, held it at 3200 K for 4.5 ps, cooled it to 1400 K in 9 ps and then to 100 K, and relaxed it. r²SCAN at 500 eV (PAW, Γ point, dipole correction) then relaxed it for up to 12 steps, towards 0.12 eV/Å. Atoms tagged 0 stayed where the potentials put them, and those tagged 2 moved as one body. The undoped stacks' and crystalline oxides' values were calculated beforehand in the DFT code, with the same PAW files. A threshold shift is the vacuum step of a blank, which is the same stack with a layer of HfO₂, less this stack's.", "check_against_measurements": "This method missed its check: for six elements, differences between mean shifts were 0.32 V off, where 0.25 was allowed and predicting no change gives 0.44. That supports a large change's direction, and not its size. The other quantities are unchecked. No measured shift was compared for Ba. Measured with Sr alone, in other stacks: the most negative of five caps of unknown dose (Kirsch et al., Applied Physics Letters, 2008), whose shifts were 0.25 to 0.6 V in size (Sivasubramani et al., VLSI Symposium 2007).", "limits": "There is no silicon channel, gate metal or fixed charge, and the layer was put at the interface by hand. The potentials have no explicit long-range electrostatics. PET-MAD's energies favour large dipoles more than r²SCAN's do, so it probably exaggerates differences between layers. The slab's free faces can set its gap. The melt's height is fixed by an assumed volume for each oxide, which the added thickness mostly repeats.", "note": "This is one small glass. Its step scatters from glass to glass by 0.6 to 1.2 V, depending on the layer, so only the mean of many is a prediction. A state's shares are as the DFT code divides it among the atoms, and another division would give other shares.", "zero_of_the_shifts": "The blank only adds HfO₂ to HfO₂, which should shift nothing, yet its vacuum step lies 0.26 ± 0.05 V from that of the stack with no layer, for an unknown cause. So the zero of these shifts is unsure by about that much, and those from the blank were mostly more negative than the measured ones.", "threshold_shift_of_all_cells_V": {"mean": -1.08, "standard_error": 0.088, "cells": 127, "mean_from_the_stack_with_no_layer": -0.823}, "r2SCAN": {"vacuum_step_hafnia_less_silica_eV": -1.446, "slab_gap_eV": 3.582, "highest_filled_state_shares": {"O": 0.95, "Si": 0.04, "Hf": 0.0, "Sr": 0.01, "Ba": 0.0}, "lowest_empty_state_shares": {"O": 0.4, "Si": 0.0, "Hf": 0.59, "Sr": 0.01, "Ba": 0.0}, "threshold_shift_V": 0.05, "largest_force_left_eV_per_angstrom": 0.092, "dopants": {"Ba": {"effective_coordination_number": 5.54, "oxygen_bond_angstrom": 2.686, "share_of_its_oxygens_on_Si": 0.33, "share_of_its_oxygens_on_Hf": 0.75}, "Sr": {"effective_coordination_number": 5.23, "oxygen_bond_angstrom": 2.528, "share_of_its_oxygens_on_Si": 0.41, "share_of_its_oxygens_on_Hf": 0.62}}, "Si_O_Si_bridges": 43, "oxygens_on_one_Si": 10, "O_O_bonds": 0}, "structure_from_the_learned_potentials": {"cell_angstrom": [10.5, 10.5, 29.0], "elements": "O O Si O Si O O O O O Si Si O O O O O O O Si O O Si O O O O O Si O O O O Si O Si O Si O O Si O O O Si O O O Si O Si Si Si Si Si O O O O O O O O O Si Si Si Si O Si O Si O O O Hf O O O O O O O Hf Hf O O O O O Hf Hf O O O O O O Hf Hf O O Hf O Hf O O Hf Hf O Hf Hf O O Hf O Hf O O Hf O O O O O O Hf O Hf O O Hf O O O Hf O Hf Hf O O Hf Hf O O O Sr O Sr Ba Ba Sr O Sr Sr O O Sr O O", "tags": "1110110010000111110001001100101010111010100110110100000000110000011111112122121211122221112122111121111112211221122212222121222211221112112221121111111111111111", "positions_angstrom": [[0.355, 5.658, 11.873], [10.168, 4.669, 9.438], [2.098, 0.608, 9.436], [2.556, 7.418, 8.648], [10.404, 1.484, 11.525], [0.063, 2.899, 12.406], [2.048, 0.667, 7.821], [3.734, 3.728, 5.888], [1.65, 9.582, 9.786], [0.396, 8.59, 7.604], [4.088, 7.032, 8.298], [5.14, 9.681, 6.769], [4.251, 5.845, 7.211], [0.186, 0.232, 12.454], [4.482, 2.625, 11.863], [8.508, 2.579, 14.03], [0.217, 7.381, 9.887], [2.189, 7.877, 13.416], [7.866, 5.01, 7.499], [4.957, 4.532, 6.572], [5.914, 10.472, 7.971], [8.247, 10.498, 9.149], [1.022, 4.642, 8.462], [4.654, 8.32, 7.508], [6.354, 1.529, 10.273], [6.474, 9.007, 10.233], [7.579, 8.41, 7.799], [7.849, 2.363, 8.238], [9.438, 3.688, 13.371], [9.134, 9.117, 5.727], [8.211, 4.455, 12.448], [1.551, 3.405, 7.55], [7.166, 4.224, 9.916], [1.189, 8.236, 8.952], [4.982, 0.06, 11.891], [10.178, 5.96, 10.469], [4.482, 8.055, 11.542], [7.139, 3.821, 8.318], [3.536, 5.823, 12.098], [9.204, 5.132, 5.356], [3.065, 6.552, 13.561], [6.347, 9.361, 5.694], [3.873, 10.435, 6.096], [2.2, 4.912, 9.478], [5.681, 9.124, 11.628], [7.524, 7.031, 5.612], [6.129, 5.814, 11.736], [1.122, 1.596, 10.344], [2.306, 0.413, 6.238], [3.623, 1.001, 9.898], [7.704, 5.474, 5.95], [7.001, 9.549, 8.794], [0.225, 5.644, 5.743], [2.143, 3.384, 6.008], [7.676, 8.526, 6.174], [5.615, 3.677, 7.789], [6.231, 4.824, 5.544], [2.024, 1.841, 5.504], [4.834, 6.449, 9.608], [8.975, 1.78, 10.771], [0.423, 7.21, 5.287], [0.58, 5.734, 7.337], [1.295, 9.807, 5.572], [1.266, 4.502, 5.179], [0.193, 8.676, 6.012], [4.732, 6.481, 11.208], [7.536, 5.199, 11.154], [7.872, 1.49, 9.633], [8.574, 6.35, 10.722], [5.687, 8.112, 14.329], [6.767, 7.426, 15.273], [4.85, 1.41, 10.914], [9.19, 6.86, 21.987], [0.532, 6.024, 20.163], [7.441, 9.612, 23.76], [5.693, 8.324, 23.38], [3.995, 5.808, 20.169], [2.195, 4.34, 21.797], [5.981, 6.575, 17.739], [3.944, 1.93, 23.819], [3.362, 1.231, 15.223], [4.114, 8.346, 19.371], [10.179, 4.653, 14.461], [9.197, 3.081, 23.385], [0.442, 0.496, 22.286], [5.698, 4.332, 21.8], [0.446, 1.93, 23.814], [4.57, 6.918, 14.16], [6.958, 8.444, 19.556], [0.337, 3.393, 19.663], [9.191, 8.324, 23.379], [8.87, 9.396, 19.703], [3.938, 9.614, 23.754], [7.442, 7.172, 23.807], [0.878, 10.143, 15.833], [1.668, 1.397, 18.544], [10.05, 5.143, 17.496], [7.38, 0.386, 20.139], [7.442, 5.741, 22.28], [7.373, 7.964, 17.107], [9.11, 7.845, 18.358], [3.196, 10.252, 17.506], [5.759, 6.79, 19.644], [9.201, 10.432, 18.077], [2.244, 6.884, 19.558], [3.94, 7.174, 23.806], [3.942, 4.369, 23.752], [2.289, 10.197, 19.382], [0.034, 8.648, 16.916], [0.438, 9.615, 23.751], [3.941, 5.743, 22.28], [4.969, 0.508, 16.273], [6.083, 9.46, 17.331], [7.446, 1.928, 23.821], [3.943, 0.496, 22.292], [0.444, 4.371, 23.748], [0.993, 5.032, 16.068], [5.696, 9.582, 21.802], [2.193, 6.862, 21.982], [5.697, 3.078, 23.387], [2.195, 1.61, 21.998], [10.346, 1.989, 16.793], [5.692, 6.856, 21.99], [0.247, 0.164, 20.15], [2.19, 9.586, 21.796], [9.195, 4.335, 21.797], [2.195, 3.082, 23.383], [5.696, 1.607, 22.005], [1.815, 1.359, 16.517], [5.432, 1.291, 18.183], [9.193, 1.61, 22.001], [7.444, 0.493, 22.293], [8.478, 3.077, 18.837], [0.856, 7.163, 15.982], [2.046, 3.41, 16.589], [2.191, 8.326, 23.376], [1.361, 8.511, 18.691], [5.579, 10.08, 19.307], [0.442, 5.745, 22.275], [7.447, 4.368, 23.755], [9.186, 9.585, 21.8], [10.038, 1.792, 18.715], [9.477, 4.815, 19.308], [0.443, 7.175, 23.802], [3.952, 0.501, 20.211], [7.387, 5.598, 20.095], [8.701, 0.785, 15.519], [6.332, 1.453, 15.337], [3.567, 7.773, 16.662], [10.083, 7.465, 13.501], [2.757, 3.545, 19.255], [2.176, 3.904, 11.534], [8.864, 8.733, 15.861], [6.429, 2.878, 19.772], [6.163, 3.108, 13.682], [4.793, 9.312, 14.973], [2.41, 5.939, 17.909], [2.507, 10.219, 13.389], [6.479, 8.663, 12.973], [2.442, 5.433, 14.518]]}, "structure_after_r2SCAN": {"cell_angstrom": [10.5, 10.5, 29.0], "elements": "O O Si O Si O O O O O Si Si O O O O O O O Si O O Si O O O O O Si O O O O Si O Si O Si O O Si O O O Si O O O Si O Si Si Si Si Si O O O O O O O O O Si Si Si Si O Si O Si O O O Hf O O O O O O O Hf Hf O O O O O Hf Hf O O O O O O Hf Hf O O Hf O Hf O O Hf Hf O Hf Hf O O Hf O Hf O O Hf O O O O O O Hf O Hf O O Hf O O O Hf O Hf Hf O O Hf Hf O O O Sr O Sr Ba Ba Sr O Sr Sr O O Sr O O", "tags": "1110110010000111110001001100101010111010100110110100000000110000011111112122121211122221112122111121111112211221122212222121222211221112112221121111111111111111", "positions_angstrom": [[0.34, 5.586, 11.82], [10.15, 4.642, 9.401], [2.088, 0.598, 9.431], [2.556, 7.418, 8.648], [10.368, 1.474, 11.499], [0.043, 2.88, 12.373], [2.048, 0.667, 7.821], [3.734, 3.728, 5.888], [1.641, 9.576, 9.795], [0.396, 8.59, 7.604], [4.088, 7.032, 8.298], [5.14, 9.681, 6.769], [4.251, 5.845, 7.211], [0.103, 0.214, 12.43], [4.467, 2.631, 11.827], [8.454, 2.516, 13.914], [0.223, 7.364, 9.881], [2.087, 7.759, 13.305], [7.866, 5.01, 7.499], [4.957, 4.532, 6.572], [5.914, 10.472, 7.971], [8.244, 10.494, 9.156], [1.022, 4.642, 8.462], [4.654, 8.32, 7.508], [6.335, 1.522, 10.25], [6.462, 8.984, 10.212], [7.579, 8.41, 7.799], [7.849, 2.363, 8.238], [9.383, 3.648, 13.303], [9.134, 9.117, 5.727], [8.173, 4.451, 12.41], [1.551, 3.405, 7.55], [7.137, 4.228, 9.908], [1.189, 8.236, 8.952], [4.972, 0.052, 11.866], [10.17, 5.933, 10.428], [4.43, 8.058, 11.499], [7.139, 3.821, 8.318], [3.492, 5.788, 11.969], [9.204, 5.132, 5.356], [2.98, 6.45, 13.436], [6.347, 9.361, 5.694], [3.873, 10.435, 6.096], [2.189, 4.921, 9.481], [5.648, 9.112, 11.587], [7.524, 7.031, 5.612], [6.118, 5.849, 11.719], [1.1, 1.576, 10.332], [2.306, 0.413, 6.238], [3.608, 0.985, 9.893], [7.704, 5.474, 5.95], [7.001, 9.549, 8.794], [0.225, 5.644, 5.743], [2.143, 3.384, 6.008], [7.676, 8.526, 6.174], [5.615, 3.677, 7.789], [6.231, 4.824, 5.544], [2.024, 1.841, 5.504], [4.875, 6.457, 9.577], [8.946, 1.796, 10.758], [0.423, 7.21, 5.287], [0.58, 5.734, 7.337], [1.295, 9.807, 5.572], [1.266, 4.502, 5.179], [0.193, 8.676, 6.012], [4.716, 6.481, 11.167], [7.511, 5.213, 11.13], [7.853, 1.486, 9.622], [8.571, 6.342, 10.692], [5.604, 8.003, 14.204], [6.664, 7.292, 15.143], [4.838, 1.405, 10.899], [9.073, 6.69, 21.771], [0.421, 5.87, 19.956], [7.323, 9.443, 23.545], [5.576, 8.154, 23.165], [3.882, 5.648, 19.952], [2.078, 4.17, 21.581], [5.877, 6.422, 17.555], [3.827, 1.76, 23.604], [3.291, 1.126, 15.028], [4.034, 8.19, 19.172], [10.097, 4.622, 14.384], [9.08, 2.911, 23.169], [0.325, 0.326, 22.071], [5.581, 4.162, 21.584], [0.329, 1.76, 23.598], [4.48, 6.819, 14.042], [6.858, 8.299, 19.312], [0.223, 3.25, 19.426], [9.074, 8.155, 23.164], [8.775, 9.301, 19.493], [3.82, 9.444, 23.539], [7.324, 7.002, 23.592], [0.775, 10.014, 15.648], [1.535, 1.237, 18.316], [9.93, 5.043, 17.308], [7.262, 0.244, 19.923], [7.325, 5.571, 22.065], [7.286, 7.826, 16.967], [9.045, 7.737, 18.195], [3.119, 10.112, 17.315], [5.642, 6.657, 19.452], [9.087, 10.311, 17.841], [2.13, 6.718, 19.359], [3.822, 7.004, 23.591], [3.825, 4.199, 23.537], [2.179, 10.057, 19.163], [-0.044, 8.522, 16.744], [0.321, 9.445, 23.536], [3.824, 5.573, 22.065], [4.896, 0.392, 16.074], [5.98, 9.324, 17.132], [7.329, 1.758, 23.606], [3.826, 0.326, 22.077], [0.327, 4.201, 23.532], [0.947, 4.938, 15.956], [5.579, 9.413, 21.586], [2.076, 6.692, 21.767], [5.58, 2.908, 23.172], [2.078, 1.44, 21.783], [10.247, 1.884, 16.532], [5.575, 6.686, 21.775], [0.12, 0.008, 19.928], [2.073, 9.416, 21.581], [9.077, 4.165, 21.582], [2.078, 2.912, 23.167], [5.578, 1.437, 21.79], [1.722, 1.241, 16.301], [5.319, 1.169, 17.982], [9.076, 1.441, 21.785], [7.327, 0.323, 22.078], [8.358, 2.954, 18.587], [0.814, 7.057, 15.828], [1.973, 3.278, 16.444], [2.074, 8.156, 23.16], [1.297, 8.353, 18.484], [5.462, 9.935, 19.089], [0.324, 5.575, 22.059], [7.33, 4.199, 23.54], [9.069, 9.416, 21.585], [9.916, 1.675, 18.442], [9.356, 4.673, 19.106], [0.326, 7.005, 23.587], [3.835, 0.357, 19.999], [7.28, 5.449, 19.885], [8.691, 0.586, 15.206], [6.301, 1.261, 15.14], [3.479, 7.647, 16.496], [9.969, 7.35, 13.406], [2.672, 3.366, 19.056], [2.169, 3.84, 11.513], [8.786, 8.547, 15.69], [6.325, 2.745, 19.546], [6.125, 3.058, 13.654], [4.685, 9.201, 14.804], [2.286, 5.772, 17.706], [2.449, 10.069, 13.23], [6.453, 8.605, 12.907], [2.383, 5.292, 14.362]]}, "run_times": ["melt and quench of 2 cells with the learned potential PET-MAD, 64 runs (160 atoms): 2,636 to 7,212 s each on 4 vCPUs (AMD EPYC, Intel Xeon).", "r²SCAN relaxation, 127 runs (160 atoms): 93 to 1,221 s each on 16 vCPUs (AMD EPYC, Intel Xeon).", "HSE06 single point, 4 runs (160 atoms): 686 to 1,504 s each on 16 vCPUs (AMD EPYC, Intel Xeon)."]}